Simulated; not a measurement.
{"formula": "Mg5PdAu2In2", "space_group": "P4/mbm", "property": "plasma frequency and Fermi velocity", "method": {"name": "r²SCAN", "program": "The DFT code and BoltzTraP2 26.3.1", "known_error": "In our tests on 28 metals, its plasma frequencies missed the measured ones by 13% in the median and were mostly too high, most of all in the magnets Fe and FeSn, at 1.7 and 2.6 times the measured."}, "notes": ["BoltzTraP2 interpolated the bands from 2394 irreducible k-points. The sums over the Fermi surface are at 300 K, without spin–orbit coupling. The plasma frequency is Drude's, unscreened. All electrons are taken to have one mean free path λ, which isn't calculated. Correlations that make electrons heavier are left out."], "values": {"plasma_frequency_eV": 5.83, "rms_fermi_velocity_1e5_m_per_s": 9.45, "resistivity_times_mean_free_path_1e-16_ohm_m2": 14.6, "lowest_plasma_frequency_eV": 5.81, "highest_plasma_frequency_eV": 5.84, "resistivity_times_mean_free_path_along_best_axis_1e-16_ohm_m2": 13.4, "resistivity_times_mean_free_path_along_worst_axis_1e-16_ohm_m2": 15.2}, "structure": {"cell": {"a": 11.333, "c": 3.145}, "sites": [["Mg", "2c", 0, 0.5, 0.5], ["Mg", "8j", 0.0403, 0.1918, 0.5], ["Pd", "2a", 0, 0, 0], ["Au", "4g", 0.3626, 0.8626, 0], ["In", "4g", 0.1808, 0.6808, 0]], "relaxed_in": "r²SCAN", "starting_structure": "a calculated one from the Alexandria database"}, "ground_state": {"method": "r²SCAN", "program": "dft", "energy_above_hull_meV_per_atom": 70, "magnetic_order": "none"}, "notes_on_the_results": {"notes": ["The plasma frequency is 5.84 eV in the ab plane and 5.81 along c, with a root mean square of 5.83. On their own k-mesh, these sums have 0.29 states per eV and atom at the Fermi level.", "The resistivity times λ is 15.2 × 10⁻¹⁶ Ω m² in the ab plane and 13.4 along c, with a harmonic mean of 14.6."]}, "run_times": {"this_property": ["r²SCAN single point with band energies, 14 runs (20 atoms, 112 k-points): from 13 s (bands at 33 k-points) to 2.0 min (bands at 798 k-points) on 16 vCPUs (Intel Xeon), summing to 15 min.", "BoltzTraP2, band interpolation and Boltzmann transport, 6 runs (20 atoms): from 5 s (8 bands, 33 irreducible k-points) to 44 s (10 bands, 2,394 irreducible k-points) on 4 vCPUs (AMD EPYC), summing to 89 s.", "Together these used 4.0 vCPU-hours."]}}